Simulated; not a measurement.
{"formula": "AsSe", "space_group": "Pmma", "property": "optical response and colour of a metal", "method": {"name": "r²SCAN+rVV10", "program": "dft", "known_error": "In our tests on 21 metals, its reflectance near 633 nm missed the measured one by 4 percentage points in the median, but by 19 to 28 in copper, TiN and AuAl₂, and in an earlier test by 38 in VN."}, "notes": ["The spectrum is that of independent particles, without local fields or spin–orbit coupling. The free electrons' damping isn't calculated, but taken as 0.1 eV. The transitions between bands are smeared by 0.1 eV, and their lifetimes, which would smooth peaks and dips, are left out.", "The lowest plasmon is taken as the first energy at which ε₁ rises through zero with an ε₂ under 2, or under 5 if that zero is sharp. The strongest peak of energy loss can lie far higher."], "caution": "Some of these results are doubtful; see the notes after them.", "values": {"unscreened_plasma_energy_of_free_electrons_eV": 4.08, "least_unscreened_plasma_energy_over_polarisations_eV": 0.29, "polarisation_of_plasmon_and_onset": "along a", "lowest_plasmon_eV": 5.24, "interband_onset_eV": 0.95, "reflectance_percent": {"450 nm": 34, "550 nm": 36, "633 nm": 40, "650 nm": 40}, "permittivity_at_633_nm": {"ε1": 5.2, "ε2": 3.3}, "dip_in_reflectance": {"wavelength_nm": 410, "reflectance_percent": 34}, "interband_ε2": {"0.5 eV": 0.04, "0.75 eV": 0.1, "1 eV": 0.42, "1.25 eV": 0.48, "1.5 eV": 0.78, "2 eV": 3.2, "3 eV": 4.5, "5 eV": 8.8}, "colour_CIELAB": {"L*": 67, "a*": 2, "b*": 3, "C*": 3}, "sunlight_absorbed_by_an_opaque_piece_percent": 58, "daylight_through_a_10_nm_film_percent": 53, "width_of_hyperbolic_range_eV": 1.69, "absorption_of_a_small_sphere_in_water_um2_per_um3": {"400 to 700 nm": 17, "700 to 1350 nm": 2.1}, "mean_interband_ε2_from_800_to_2500_nm": 0.36}, "structure": {"cell": {"a": 5.4, "b": 3.489, "c": 6.247}, "sites": [["As", "2e", 0.25, 0, 0.0135], ["Se", "2f", 0.25, 0.5, 0.2799]], "relaxed_in": "r²SCAN+rVV10", "starting_structure": "a calculated one from the Alexandria database"}, "ground_state": {"method": "r²SCAN+rVV10", "program": "dft", "energy_above_hull_meV_per_atom": 105, "magnetic_order": "none"}, "notes_on_the_results": {"notes": ["A reflectance is a flat surface's at normal incidence, and the colour is that of its mirror reflection in daylight. They and ε are means over polarisations. The film is free-standing, and the sunlight is AM1.5G. The sphere is far smaller than the wavelength, and a value for a range is a mean over photon energy. The dip is the lowest clear local minimum from 390 to 750 nm, and its place is only rough.", "The crystal is so anisotropic that the film is calculated from the whole tensor of ε, and not from its mean. The film's value is the daylight that passes through flat grains which are much wider than the wavelength, averaged over all their orientations, for unpolarised light that falls face on. A single crystal 10 nm thick would pass 46 to 63%, depending on its orientation. A film whose grains are far smaller than its thickness would pass 54%, by Bruggeman's effective medium. We haven't tested either model of the grains against a measured film, and grains of a size between them can give a value outside both.", "The free electrons' plasma energy is 4.08 eV (7.0 along a, 0.5 along b and 0.3 along c). The plasmon is given for light polarised along a, where the crystal conducts best. With the transitions between bands, the lowest plasmon lies at 5.24 eV, where that polarisation's ε₁ rises through zero and ε₂, with the free electrons' part, is 1.4. By axis, the lowest plasmons are: 5.24 eV along a, none under 8 eV (a zero at 0.13 eV is too damped) along b and none under 8 eV along c.", "Up to 8 eV, the mean ε₂ of the transitions between bands has local peaks of 10 at 4.0 eV, 11 at 4.8 eV and 7.5 at 7.2 eV. For light polarised along a, the ε₂ of the transitions between bands first reaches 1 at 0.95 eV. A clear window, in which it stays under 1 just above the plasmon, is looked for only where the plasmon lies under 5 eV.", "At 633 nm, by axis, ε is −5.8 + 5.6i along a, 13 + 1.8i along b and 8.8 + 2.6i along c. Depending on the polarisation, it reflects 62% along a, 32% along b and 26% along c, a contrast of 36 points.", "Between 0.5 and 5 eV, a small sphere of it in water absorbs with its most prominent peak at 4.64 eV, where its cross-section for each volume is 56 μm² per μm³ and ε is −1.7 + 2.3i for the polarisation that absorbs most. The sphere's plasmon needs ε₁ near −3.5 and a small ε₂.", "From 0.3 eV, the lowest energy that is looked at, to 1.99 eV the crystal is hyperbolic: ε₁ is negative for one polarisation and positive for another, and in both larger in size than ε₂. The loss matters least at 0.86 eV, where ε is −58 + 8.4i along a, 9.9 + 0.05i along b and 7.6 + 0.13i along c. Its upper end is set by the negative ε₁, and just beyond it ε is −5.4 + 5.5i along a.", "Local fields would change ε most for light polarised perpendicular to its layers. Its free electrons move almost only along one direction. Such a metal often opens a gap by a Peierls distortion, which needs a larger cell or less symmetry than the relaxation allows.", "The remaining notes are on the crystal's structure and ground state.", "Another structure of this formula, a measured one (COD 9013605) in space group P2_1/c, made of separate As₄Se₄ molecules, lies 100 meV per atom below the crystal."]}, "run_times": {"this_property": ["r²SCAN+rVV10 single point with independent-particle optics (4 atoms, 540 k-points, 270-point k-mesh for the optics, 65 bands, k·p interpolation between the k-points): 40 s on 4 vCPUs (AMD EPYC)."]}}